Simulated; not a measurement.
{"formula": "SrPtZnAl2", "space_group": "I4mm", "property": "relaxed structure and formation energy", "method": {"name": "r²SCAN", "program": "our DFT code", "known_error": "On alloys and other crystals with few anions or none in our tests, it missed measured formation enthalpies by 0.05 eV per atom and volumes by 1.5% on average. Its competing phases and elements may have used any of our builds. Put on one zero, their energies agreed within 0.13 meV per atom in nine of ten, but about one magnetic run in fifty ended in another state."}, "notes": ["A learned potential took the relaxation's first steps, and DFT finished it. No distortion of lower symmetry was looked for, except any that an order of spins or orbitals brings, so the crystal may be unstable against one.", "The values with spin–orbit coupling rest on a further run, with no atom moved. All the others leave it out. In our tests on six compounds, our DFT code and VASP differed by 0.01 eV per atom on average in the coupling's effect on the formation energy.", "The hull is built from a list of measured and predicted phases of these elements, in the same method. Most of those were relaxed by a learned potential and then loosely by DFT, which in a few left the potential's cell as it was.", "In our tests the cohesive energies of 22 transition metals missed by 0.4 eV per atom on average, and a compound carries its elements' errors in proportion.", "The states at the Fermi level are averaged over about 0.1 eV.", "The formation energy is relative to fcc Sr (ferromagnetic in r²SCAN, unlike the real metal; the moments lower that metal by about 8 meV per Sr atom), fcc Pt, hcp Zn and fcc Al.", "Our list of phases has no other structure of this formula, so none was compared."], "structure": {"cell": {"a": 4.279, "c": 11.07}, "sites": [["Sr", "2a", 0, 0, 0], ["Pt", "2a", 0, 0, 0.3699], ["Zn", "2a", 0, 0, 0.6065], ["Al", "4b", 0, 0.5, 0.2517]], "relaxed_in": "r²SCAN", "before_relaxation": {"source": "a calculated one from the Open Quantum Materials Database", "space_group": "I4mm", "cell": {"a": 4.295, "c": 11.158}, "sites": [["Sr", "2a", 0, 0, 0], ["Pt", "2a", 0, 0, 0.3704], ["Zn", "2a", 0, 0, 0.606], ["Al", "4b", 0, 0.5, 0.2527]]}}, "values": {"formation_energy_eV_per_atom": -0.692, "energy_above_hull_meV_per_atom": 63, "cohesive_energy_eV_per_atom": 3.92, "band_gap_eV": 0.0, "states_at_fermi_level_per_eV_per_atom": 0.54, "unenhanced_sommerfeld_coefficient_mJ_per_K2_per_mol_of_atoms": 1.27, "density_g_per_cm3": 6.59, "volume_Å3_per_atom": 20.27, "magnetic_order": "none", "formation_energy_with_spin_orbit_eV_per_atom": -0.681, "band_gap_with_spin_orbit_eV": 0.0, "states_at_fermi_level_with_spin_orbit_per_eV_per_atom": 0.54, "dimensions_of_bonding": 3, "is_polar": true, "nearest_neighbours_Å": {"Pt–Al": 2.51, "Pt–Zn": 2.62, "Sr–Zn": 3.25}, "neighbours": {"Sr": "4 Zn at 3.25 Å, 4 Pt at 3.35 Å and 8 Al (4 at 3.48 and 4 at 3.51 Å)", "Pt": "4 Al at 2.51 Å, 1 Zn at 2.62 Å and 4 Sr at 3.35 Å", "Zn": "1 Pt at 2.62 Å, 4 Al at 2.68 Å and 4 Sr at 3.25 Å", "Al": "2 Pt at 2.51 Å, 2 Zn at 2.68 Å, 4 Al at 3.03 Å and 4 Sr (2 at 3.48 and 2 at 3.51 Å) [distorted cuboctahedron]"}, "lowest_mixture_of_other_formulas": [{"formula": "SrPtAl2", "space_group": "Cmcm", "share_of_atoms": 0.512, "formation_energy_eV_per_atom": -0.888, "structure_is_by_analogy": true}, {"formula": "SrZn5", "space_group": "Pnma", "share_of_atoms": 0.24, "formation_energy_eV_per_atom": -0.26, "structure_is_from": "the Materials Project"}, {"formula": "SrPt3Al5", "space_group": "Pnma", "share_of_atoms": 0.144, "formation_energy_eV_per_atom": -1.017, "structure_is_by_analogy": true}, {"formula": "Sr2Pt3Al8", "space_group": "P4_2/nmc", "share_of_atoms": 0.104, "formation_energy_eV_per_atom": -0.875, "structure_is_from": "OQMD"}], "energy_above_that_mixture_meV_per_atom": 63}, "notes_on_the_results": {"notes": ["No lower state came from starting with parallel spins."]}, "run_times": {"relaxation_and_ground_state": ["The learned potential PET-MAD, first guess at the structure, which DFT may not use (5 atoms): 18 s on 4 vCPUs (AMD EPYC).", "Our DFT code, r²SCAN single point, 5 runs (5 atoms): from 6 s (400 k-points, light settings) to 11 s (864 k-points) on 4 vCPUs (AMD EPYC), summing to 45 s.", "Our DFT code, r²SCAN relaxation, 2 runs (5 atoms): 11 s (400 k-points, 5 steps) and 15 s (864 k-points, 4 steps) on 4 vCPUs (AMD EPYC).", "Our DFT code, r²SCAN single point with band energies (5 atoms, 512 k-points, bands at 199 k-points): 20 s on 4 vCPUs (AMD EPYC).", "Our DFT code, r²SCAN single point with density of states (5 atoms, 243 k-points, 1,944-point k-mesh for the density of states): 9 s on 4 vCPUs (AMD EPYC).", "Our DFT code, r²SCAN+SOC single point with density of states (5 atoms, 243 k-points, 1,944-point k-mesh for the density of states): 25 s on 16 vCPUs (AMD EPYC).", "Together these used 15 vCPU-minutes."]}}